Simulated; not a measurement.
{"formula": "NbW2", "space_group": "P-3m1", "property": "orbital make-up of the electronic states", "method": {"name": "r²SCAN, with Löwdin's projections of the states", "program": "our DFT code", "known_error": "In our tests on 61 crystals, our DFT code and VASP agreed within 0.05 eV on a centre and 1 point on a share nine times in ten, but another choice of orbitals often changes a share by 10 to 60% of itself, and typically moves a centre by 0.1 eV, or by 0.3 for an early metal's d and 0.7 for a metal's p."}, "notes": ["Our DFT code projects the states on free atoms' orbitals, made orthogonal by Löwdin's method, and our own script averages over energy, so counts and shares are approximate.", "A shell's centre is the mean energy of the middle 80% of its filled states, over all its element's atoms, and its marks are the means around their 10% and 90% points. Its count includes its share of the bonds, so a formally empty shell has one too.", "Energies are from the Fermi level, and states are counted down to −17 eV. A shell may have gaps between its marks, so its centre is a mean and needn't be a level. Weight in a distant band can pull a mark far out, and the centre too.", "Densities of states are of both spins, and are converged to about 5%, except beside narrow peaks and in dips. Those at the Fermi level are averaged over about 0.1 eV, so beside a steep edge they take in its tail.", "The rest of the states lies in shells that aren't named, such as most elements' outer s, or in no orbital, as between the atoms. Most metals' empty p shells aren't projected on, so their neighbours' counts and shares take in part of that weight.", "These states are calculated without spin–orbit coupling, which would split W 5d."], "values": {"filled_shells": {"Nb 4d": {"electrons_per_atom": 4.3, "centre_eV": -2.3, "lower_mark_eV": -4.6, "upper_mark_eV": -0.6}, "W 5d": {"electrons_per_atom": 4.9, "centre_eV": -2.48, "lower_mark_eV": -4.4, "upper_mark_eV": -0.8}}, "states_at_the_fermi_level_per_eV_per_atom": 0.41, "mean_states_per_eV_per_atom_in_ranges_from_the_fermi_level": {"−1.5 to 0 eV": 1.06, "−0.3 to 0 eV": 0.47, "0 to 0.3 eV": 0.38, "0 to 1.5 eV": 0.47}, "shares_at_the_fermi_level_percent": {"W 5d": 47, "Nb 4d": 30, "the rest": 23}, "states_at_the_fermi_level_per_eV_per_atom_of_its_element": {"Nb 4d": 0.37, "W 5d": 0.29}}, "structure": {"cell": {"a": 4.533, "c": 2.774}, "sites": [["Nb", "1a", 0, 0, 0], ["W", "2d", "1/3", "2/3", 0.3366]], "relaxed_in": "r²SCAN", "starting_structure": "a calculated one from the Alexandria database"}, "ground_state": {"method": "r²SCAN", "program": "our DFT code", "energy_above_hull_meV_per_atom": 4, "magnetic_order": "none"}, "notes_on_the_results": {"notes": ["Within 1.5 eV of the Fermi level the density of states, per eV and atom and averaged over about 0.1 eV, is highest (1.62) at −1.15 eV. It stays above half of that from −2.83 to −0.43 eV, which reaches beyond those 1.5 eV. Within 1.5 eV of the Fermi level it is lowest (0.36) at +0.45 eV."]}, "run_times": {"this_property": ["Our DFT code, r²SCAN single point with density of states (3 atoms, 1,053 k-points, 6,936-point k-mesh for the density of states): 21 s on 4 vCPUs (AMD EPYC)."]}}